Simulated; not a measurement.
{"formula": "K3Cu2HP4O14", "space_group": "P-1", "property": "electric field gradients and quadrupole couplings", "method": {"name": "r²SCAN+U (U = 3 eV on Cu)", "program": "dft", "known_error": "In our tests on 74 crystals, none a known magnet or with a U, 83 quadrupole couplings lay typically 10% from the measured ones, but small ones can be far off, and in four salts with nearly degenerate d orbitals Fe's Mössbauer splittings were mostly 1.6 to 3 times too large."}, "notes": ["The gradients are for atoms at rest. Vzz is the tensor's principal value of largest size. A coupling is the size of eQVzz/h, for the isotope's tabulated quadrupole moment Q (Stone, IAEA, INDC(NDS)-0833, 2021). A site's number counts its element's sites in the structure's order.", "The gradients are those of the magnetic state, whose order, uneven filling of the orbitals or slight distortion can give a site a gradient or an asymmetry that the structure's symmetry forbids. Where it makes a site's atoms differ, the largest is given. An NQR line leaves out the hyperfine field of that order, which would split it.", "Our tests had no ²H. Where water or a CH₃, NH₃ or NH₄ group turns, a measured coupling is an average, and can be far smaller.", "The remaining notes are on the crystal's structure and ground state.", "In our tests on ten oxides and oxychlorides of divalent Cu, the gap in r²SCAN with a U missed measured ones by 0.4 eV on average, and was from 1.0 too narrow to 0.4 too wide.", "r²SCAN+U can choose the wrong magnetic order, or give one to a crystal that really has none."], "caution": "Some of these results are doubtful; see the notes after them.", "values": {"sites": {"K1": {"Vzz_1e21_V_per_m2": -3.24, "asymmetry": 0.06, "isotope": "39K", "quadrupole_coupling_size_MHz": 4.73, "highest_NQR_line_MHz": 2.37}, "K2": {"Vzz_1e21_V_per_m2": 1.59, "asymmetry": 0.81, "isotope": "39K", "quadrupole_coupling_size_MHz": 2.32, "highest_NQR_line_MHz": 1.28}, "Cu": {"Vzz_1e21_V_per_m2": -19.2, "asymmetry": 0.14, "Vzz_axis": "at 84° to its shortest bond (to O)", "isotope": "63Cu", "quadrupole_coupling_size_MHz": 102, "highest_NQR_line_MHz": 51.3}, "H": {"Vzz_1e21_V_per_m2": 0.47, "asymmetry": 0.29, "isotope": "2H", "quadrupole_coupling_size_MHz": 0.032, "highest_NQR_line_MHz": 0.026}, "P1": {"Vzz_1e21_V_per_m2": 5.89, "asymmetry": 0.37}, "P2": {"Vzz_1e21_V_per_m2": 5.91, "asymmetry": 0.23}, "O1": {"Vzz_1e21_V_per_m2": 9.05, "asymmetry": 0.48, "isotope": "17O", "quadrupole_coupling_size_MHz": 5.6, "highest_NQR_line_MHz": 1.61}, "O2": {"Vzz_1e21_V_per_m2": 9.37, "asymmetry": 0.46, "isotope": "17O", "quadrupole_coupling_size_MHz": 5.8, "highest_NQR_line_MHz": 1.67}, "O3": {"Vzz_1e21_V_per_m2": 9.45, "asymmetry": 0.48, "isotope": "17O", "quadrupole_coupling_size_MHz": 5.85, "highest_NQR_line_MHz": 1.68}, "O4": {"Vzz_1e21_V_per_m2": 9.35, "asymmetry": 0.43, "isotope": "17O", "quadrupole_coupling_size_MHz": 5.79, "highest_NQR_line_MHz": 1.68}, "O5": {"Vzz_1e21_V_per_m2": 8.57, "asymmetry": 0.28, "isotope": "17O", "quadrupole_coupling_size_MHz": 5.31, "highest_NQR_line_MHz": 1.57}, "O6": {"Vzz_1e21_V_per_m2": 11.7, "asymmetry": 0.71, "isotope": "17O", "quadrupole_coupling_size_MHz": 7.27, "highest_NQR_line_MHz": 2.02}, "O7": {"Vzz_1e21_V_per_m2": 9.21, "asymmetry": 0.42, "isotope": "17O", "quadrupole_coupling_size_MHz": 5.7, "highest_NQR_line_MHz": 1.66}}}, "structure": {"cell": {"a": 5.271, "b": 5.534, "c": 12.726, "alpha": 90.58, "beta": 100.43, "gamma": 117.17}, "sites": [["K", "1a", 0, 0, 0], ["K", "2i", 0.2034, 0.8511, 0.5638], ["Cu", "2i", 0.0273, 0.7716, 0.2802], ["H", "1e", 0.5, 0.5, 0], ["P", "2i", 0.4122, 0.4661, 0.3409], ["P", "2i", 0.4391, 0.7062, 0.1482], ["O", "2i", 0.2353, 0.1162, 0.8101], ["O", "2i", 0.2543, 0.3779, 0.6231], ["O", "2i", 0.2561, 0.8397, 0.1694], ["O", "2i", 0.2692, 0.6345, 0.3733], ["O", "2i", 0.2861, 0.1834, 0.3761], ["O", "2i", 0.3445, 0.4343, 0.2106], ["O", "2i", 0.3645, 0.6023, 0.0292]], "relaxed_in": "r²SCAN+U (U = 3 eV on Cu)", "starting_structure": "a calculated one from the Materials Project"}, "ground_state": {"method": "r²SCAN+U", "program": "dft", "energy_above_hull_meV_per_atom": 0, "magnetic_order": "antiferromagnetic"}, "notes_on_the_results": {"notes": ["By Löwdin's projections, Cu's d orbitals hold 9.22 electrons, and dxy + dx²−y² − (dxz + dyz)/2 − dz² is −0.71, with z along the axis of Vzz. These counts move charge from anions to cations, so they compare only between sites with like neighbours, and to about 0.03 electron. A positive imbalance makes Vzz more positive, but uneven p orbitals, which aren't counted, often outweigh it.", "Where the asymmetry is near 1, Vzz's sign and axis say little.", "The remaining notes are on the crystal's structure and ground state.", "The electrons with a U may settle in several states, and this is the lowest that a search found in this cell."]}, "run_times": {"this_property": ["r²SCAN+U single point with electric field gradients (48 atoms, 80 k-points, spin-polarised): 3.1 min on 16 vCPUs (AMD EPYC).", "r²SCAN+U single point (48 atoms, 80 k-points, spin-polarised): 2.9 min on 16 vCPUs (AMD EPYC).", "Together these used 96 vCPU-minutes."]}}